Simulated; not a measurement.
{"formula": "MgPd12Au3", "space_group": "P4/mmm", "property": "relaxed structure and formation energy", "method": {"name": "r²SCAN", "program": "dft", "known_error": "On alloys and other crystals with few anions or none in our tests, it missed measured formation enthalpies by 0.05 eV per atom and volumes by 1.5% on average. Its competing phases and elements may have used any of our builds. Put on one zero, their energies agreed within 0.13 meV per atom in nine of ten, but about one magnetic run in fifty ended in another state."}, "notes": ["A learned potential took the relaxation's first steps, and DFT finished it. No distortion of lower symmetry was looked for, except any that an order of spins or orbitals brings, so the crystal may be unstable against one.", "The values with spin–orbit coupling rest on a further run, with no atom moved and the spins started along c. All the others leave it out.", "The hull is built from a list of measured and predicted phases of these elements, in the same method. Most of those were relaxed by a learned potential and then loosely by DFT, which in a few left the potential's cell as it was.", "In our tests the cohesive energies of 22 transition metals missed by 0.4 eV per atom on average, and a compound carries its elements' errors in proportion.", "The states at the Fermi level are averaged over about 0.1 eV.", "A label such as Pd1 counts that element's sites, in the structure's order.", "The formation energy is relative to hcp Mg, fcc Pd (ferromagnetic in r²SCAN, unlike the real metal; the moments lower that metal by about 10 meV per Pd atom) and fcc Au.", "Our list of phases has no other structure of this formula, so none was compared.", "r²SCAN can give a metal moments that are too large, or that the real one lacks, and can choose the wrong order."], "structure": {"cell": {"a": 3.95, "c": 15.832}, "sites": [["Mg", "1a", 0, 0, 0], ["Pd", "1c", 0.5, 0.5, 0], ["Pd", "1d", 0.5, 0.5, 0.5], ["Pd", "2h", 0.5, 0.5, 0.248], ["Pd", "4i", 0, 0.5, 0.1221], ["Pd", "4i", 0, 0.5, 0.3743], ["Au", "1b", 0, 0, 0.5], ["Au", "2g", 0, 0, 0.2484]], "relaxed_in": "r²SCAN", "before_relaxation": {"source": "a calculated one from the Alexandria database", "space_group": "P4/mmm", "cell": {"a": 3.993, "c": 15.953}, "sites": [["Mg", "1a", 0, 0, 0], ["Pd", "1c", 0.5, 0.5, 0], ["Pd", "1d", 0.5, 0.5, 0.5], ["Pd", "2h", 0.5, 0.5, 0.2481], ["Pd", "4i", 0, 0.5, 0.122], ["Pd", "4i", 0, 0.5, 0.3742], ["Au", "1b", 0, 0, 0.5], ["Au", "2g", 0, 0, 0.2483]]}}, "values": {"formation_energy_eV_per_atom": -0.166, "energy_above_hull_meV_per_atom": 10, "cohesive_energy_eV_per_atom": 3.99, "band_gap_eV": 0.0, "states_at_fermi_level_per_eV_per_atom": 1.06, "unenhanced_sommerfeld_coefficient_mJ_per_K2_per_mol_of_atoms": 2.5, "density_g_per_cm3": 12.72, "volume_Å3_per_atom": 15.44, "magnetic_order": "ferromagnetic", "kind_of_order_is_decided_in_this_method": true, "net_moment_μB_per_formula_unit": 1.21, "formation_energy_with_spin_orbit_eV_per_atom": -0.171, "band_gap_with_spin_orbit_eV": 0.0, "states_at_fermi_level_with_spin_orbit_per_eV_per_atom": 1.1, "dimensions_of_bonding": 3, "is_polar": false, "nearest_neighbours_Å": {"Mg–Pd": 2.76, "Pd–Pd": 2.76, "Pd–Au": 2.79}, "neighbours": {"Mg": "12 Pd (8 at 2.76 and 4 at 2.79 Å) [cuboctahedron]", "Pd1": "8 Pd at 2.76 Å and 4 Mg at 2.79 Å [cuboctahedron]", "Pd2, Pd3 and Pd5": "4 Au at 2.79 to 2.81 Å and 8 Pd at 2.79 to 2.81 Å [cuboctahedron]", "Pd4": "2 Mg at 2.76 Å, 8 Pd (2 at 2.76, 4 at 2.79 and 2 at 2.81 Å) and 2 Au at 2.81 Å [cuboctahedron]", "Au1 and Au2": "12 Pd at 2.79 to 2.81 Å [cuboctahedron]"}, "shortest_distances_of_other_pairs_Å": {"Mg–Au": 3.93, "Mg–Mg": 3.95, "Au–Au": 3.95}, "lowest_mixture_of_other_formulas": [{"formula": "MgPd6Au2", "space_group": "P4_2/mnm", "share_of_atoms": 0.562, "formation_energy_eV_per_atom": -0.287, "structure_is_from": "Alexandria"}, {"formula": "Pd3Au", "space_group": "Pm-3m", "share_of_atoms": 0.25, "formation_energy_eV_per_atom": -0.055, "structure_is_from": "the Materials Project"}, {"formula": "Pd", "share_of_atoms": 0.188}], "energy_above_that_mixture_meV_per_atom": 10}, "notes_on_the_results": {"notes": ["The relaxed crystal is itself among the listed phases, one from Alexandria.", "Spin–orbit coupling takes its largest spin moment from 0.09 to 0.06 μB."]}, "run_times": {"relaxation_and_ground_state": ["The learned potential PET-MAD, first guess at the structure, which DFT may not use (16 atoms): 16 s on 4 vCPUs (AMD EPYC).", "r²SCAN single point, 2 runs (16 atoms): 19 s (32 k-points, spin-polarised) and 32 s (243 k-points, light settings) on 4 vCPUs (Intel Xeon).", "r²SCAN single point, 12 runs (16 atoms, spin-polarised): from 9 s to 33 s (both of those: 243 k-points, light settings) on 16 vCPUs, summing to 4.0 min.", "r²SCAN relaxation, 3 runs (16 atoms, spin-polarised): from 26 s (196 k-points, 4 steps) to 2.4 min (864 k-points, 5 steps) on 16 vCPUs (Intel Xeon), summing to 3.3 min.", "r²SCAN single point with band energies (16 atoms, 864 k-points, bands at 111 k-points, spin-polarised): 69 s on 16 vCPUs (Intel Xeon).", "r²SCAN single point with density of states (16 atoms, 98 k-points, 784-point k-mesh for the density of states, spin-polarised): 32 s on 16 vCPUs (Intel Xeon).", "r²SCAN+SOC single point with density of states (16 atoms, 98 k-points, 784-point k-mesh for the density of states): 2.5 min on 16 vCPUs (Intel Xeon).", "Together these used 3.1 vCPU-hours."]}}